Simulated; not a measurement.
{"formula": "MnPt2Cu5", "space_group": "Pbam", "property": "Bader charges", "method": {"name": "r²SCAN, with Bader's analysis of the density", "program": "our DFT code", "known_error": "In our tests on over 100 crystals, our DFT code's and VASP's mean charges of an element differed by 0.01 e in the median, and by about 0.3 e at most, in perchlorates, where our DFT code's match a calculation with all the electrons."}, "notes": ["A Bader charge is not an oxidation state: in a salt it's usually smaller, and in an alloy it also counts how the atoms share the space.", "Our own script averages the atoms' charges, and gives any maximum of the density on a bond between two like atoms of a non-metal or metalloid to those atoms.", "Electrons between the atoms, as in an electride, count as an atom's unless the density has a maximum there.", "The values leave out spin–orbit coupling.", "The remaining notes are on the crystal's structure and ground state.", "r²SCAN can give a metal moments that are too large, or that the real one lacks, and can choose the wrong order."], "structure": {"cell": {"a": 5.267, "b": 10.522, "c": 3.713}, "sites": [["Mn", "2a", 0, 0, 0], ["Pt", "4h", 0.252, 0.1247, 0.5], ["Cu", "2c", 0, 0.5, 0], ["Cu", "4g", 0.0038, 0.2514, 0], ["Cu", "4h", 0.2469, 0.372, 0.5]], "relaxed_in": "r²SCAN", "starting_structure": "a calculated one from the Alexandria database"}, "values": {"mean_charges_e": {"Mn": 0.91, "Pt": -0.84, "Cu": 0.15}, "mean_basin_volumes_Å3": {"Mn": 10.3, "Pt": 18.4, "Cu": 11.2}}, "ground_state": {"method": "r²SCAN", "program": "our DFT code", "energy_above_hull_meV_per_atom": 22, "magnetic_order": "antiferromagnetic"}, "run_times": {"this_property": ["Our DFT code, r²SCAN single point with Bader charges (16 atoms, 420 k-points, spin-polarised): 88 s on 16 vCPUs (AMD EPYC)."]}}